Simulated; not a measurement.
{"material": "amorphous SiO₂/largely crystalline HfO₂ with an oxide layer of 75% Ca and 25% W", "family": "dipole layers between amorphous silica and largely crystalline hafnia", "design": {"dopant": "W", "codopant": "Ca", "share": 75}, "added_cations_1e14_per_cm2": {"Ca": 5.44, "W": 1.81}, "method": "Learned potentials made this structure. NEP89 quenched the two films, and PET-MAD relaxed them, and then, with every mass set to 25 u, melted the middle of the stack at 5000 K, held it at 3200 K for 4.5 ps, cooled it to 1400 K in 9 ps and then to 100 K, and relaxed it. r²SCAN at 500 eV (PAW, Γ point, dipole correction) then relaxed it for up to 12 steps, towards 0.12 eV/Å. Atoms tagged 0 stayed where the potentials put them, and those tagged 2 moved as one body. The undoped stacks' and crystalline oxides' values were calculated beforehand in the DFT code, with the same PAW files. A threshold shift is the vacuum step of a blank, which is the same stack with a layer of HfO₂, less this stack's.", "check_against_measurements": "This method missed its check: for six elements, differences between mean shifts were 0.32 V off, where 0.25 was allowed and predicting no change gives 0.44. That supports a large change's direction, and not its size. The other quantities are unchecked. No measured shift was compared for Ca. No measured shift was compared for W.", "limits": "There is no silicon channel, gate metal or fixed charge, and the layer was put at the interface by hand. The potentials have no explicit long-range electrostatics. PET-MAD's energies favour large dipoles more than r²SCAN's do, so it probably exaggerates differences between layers. The slab's free faces can set its gap. The melt's height is fixed by an assumed volume for each oxide, which the added thickness mostly repeats.", "note": "This is one small glass. Its step scatters from glass to glass by 0.6 to 1.2 V, depending on the layer, so only the mean of many is a prediction. A state's shares are as the DFT code divides it among the atoms, and another division would give other shares.", "zero_of_the_shifts": "The blank only adds HfO₂ to HfO₂, which should shift nothing, yet its vacuum step lies 0.26 ± 0.05 V from that of the stack with no layer, for an unknown cause. So the zero of these shifts is unsure by about that much, and those from the blank were mostly more negative than the measured ones.", "threshold_shift_of_all_cells_V": {"mean": -0.67, "standard_error": 0.084, "cells": 128, "mean_from_the_stack_with_no_layer": -0.406}, "r2SCAN": {"vacuum_step_hafnia_less_silica_eV": -0.696, "slab_gap_eV": 3.168, "highest_filled_state_shares": {"O": 0.93, "Si": 0.04, "Hf": 0.0, "Ca": 0.01, "W": 0.01}, "lowest_empty_state_shares": {"O": 0.4, "Si": 0.0, "Hf": 0.11, "Ca": 0.01, "W": 0.48}, "threshold_shift_V": -0.078, "largest_force_left_eV_per_angstrom": 0.841, "dopants": {"Ca": {"effective_coordination_number": 5.09, "oxygen_bond_angstrom": 2.352, "share_of_its_oxygens_on_Si": 0.62, "share_of_its_oxygens_on_Hf": 0.48}, "W": {"effective_coordination_number": 3.93, "oxygen_bond_angstrom": 1.78, "share_of_its_oxygens_on_Si": 0.0, "share_of_its_oxygens_on_Hf": 0.75}}, "Si_O_Si_bridges": 41, "oxygens_on_one_Si": 14, "O_O_bonds": 0}, "structure_from_the_learned_potentials": {"cell_angstrom": [10.5, 10.5, 29.0], "elements": "O O O O O O Si O O O O Si O Si O O O O O O Si Si O O O Si O O Si Si O O Si O O O Si Si O O O Si O Si O Si O O O O O Si Si Si O O Si Si O Si O Si O Si O O O Si O O O Si O O O Hf O O O Hf Hf Hf O O O Hf Hf O O O O O O O O O O O Hf O O Hf O Hf O Hf O O Hf Hf O O Hf O O Hf Hf Hf O O O O O Hf Hf Hf O O O O O O Hf O O O Hf Hf O O Hf Hf O O Ca Ca O O Ca O W O O O W O O O O Ca Ca O O Ca", "tags": "10001101011011010100010001101011110100110100101110011000110110110010001012112222121121221212222111111221211221212112211222212111121221121112221211111111111111111111", "positions_angstrom": [[1.895, 4.254, 14.182], [0.661, 9.747, 8.135], [6.392, 0.08, 5.87], [7.056, 6.276, 7.76], [8.833, 1.199, 12.116], [6.627, 4.398, 9.674], [3.548, 4.322, 8.382], [10.479, 9.529, 13.04], [1.014, 5.761, 5.512], [4.631, 9.271, 10.815], [7.759, 6.663, 14.038], [2.032, 4.522, 5.811], [4.51, 6.689, 11.612], [7.375, 8.98, 9.645], [0.21, 8.219, 6.017], [8.597, 2.054, 9.435], [8.786, 9.761, 6.86], [3.579, 5.436, 9.527], [6.623, 9.384, 8.285], [3.448, 2.837, 9.03], [7.683, 5.137, 8.691], [5.377, 8.035, 11.577], [4.848, 4.446, 7.413], [6.923, 8.059, 5.935], [3.56, 4.6, 5.16], [9.746, 7.012, 9.2], [4.651, 4.022, 11.453], [0.083, 6.417, 7.924], [0.703, 9.34, 9.776], [8.781, 2.547, 7.885], [8.737, 8.304, 9.077], [2.322, 5.192, 11.84], [3.376, 10.29, 10.503], [0.349, 7.741, 10.129], [0.452, 0.403, 5.757], [0.794, 1.55, 12.536], [10.4, 6.648, 6.314], [6.131, 1.59, 6.438], [1.489, 6.996, 13.697], [10.337, 5.168, 12.866], [1.228, 3.154, 5.362], [1.459, 0.815, 16.663], [7.602, 1.926, 6.997], [0.953, 1.858, 6.323], [2.064, 9.362, 10.681], [5.069, 4.354, 5.806], [8.795, 5.816, 9.712], [6.719, 7.878, 10.649], [6.686, 2.314, 11.285], [2.431, 1.623, 6.933], [10.278, 2.245, 7.378], [10.313, 0.363, 12.154], [7.966, 1.377, 10.764], [3.51, 1.493, 8.125], [5.62, 2.829, 5.486], [5.017, 1.381, 7.591], [7.242, 5.108, 13.876], [6.265, 3.913, 11.19], [8.871, 6.285, 5.827], [3.732, 5.357, 11.136], [10.256, 10.4, 10.535], [7.275, 6.494, 6.169], [6.902, 4.909, 12.266], [1.386, 5.447, 13.211], [2.263, 4.556, 7.423], [8.531, 4.134, 7.753], [7.375, 10.381, 10.491], [10.399, 9.663, 6.69], [6.222, 5.468, 5.414], [3.064, 0.186, 8.934], [3.659, 0.985, 11.503], [7.186, 9.444, 6.75], [7.424, 9.032, 15.378], [4.035, 10.207, 23.828], [5.814, 5.465, 14.806], [9.445, 0.591, 19.152], [9.271, 2.561, 21.827], [7.531, 7.767, 23.783], [7.537, 10.21, 23.831], [5.782, 3.808, 23.411], [6.304, 10.424, 18.813], [7.534, 1.15, 22.306], [7.541, 6.651, 20.193], [9.13, 2.814, 18.693], [4.032, 2.514, 23.778], [5.99, 7.538, 15.031], [4.037, 6.395, 22.305], [9.284, 0.031, 22.017], [0.685, 6.678, 20.156], [4.031, 4.958, 23.836], [0.136, 0.583, 17.555], [2.277, 2.554, 21.826], [0.537, 4.954, 23.84], [9.279, 7.808, 21.825], [5.786, 0.032, 22.014], [1.358, 3.847, 18.772], [6.329, 1.223, 14.981], [7.512, 4.27, 16.917], [2.315, 2.185, 19.565], [2.855, 9.891, 18.914], [5.901, 4.704, 18.861], [5.786, 9.06, 23.403], [5.78, 2.558, 21.823], [4.403, 1.308, 16.118], [7.532, 4.959, 23.84], [9.273, 7.588, 19.693], [10.222, 4.067, 16.328], [0.527, 2.512, 23.781], [9.281, 3.809, 23.415], [5.424, 4.732, 16.78], [5.786, 5.279, 22.021], [4.14, 1.334, 20.211], [7.534, 6.398, 22.311], [7.992, 3.828, 14.345], [3.546, 5.198, 17.457], [2.288, 9.057, 23.403], [0.538, 6.392, 22.308], [3.713, 8.772, 17.367], [3.655, 3.768, 19.822], [2.293, 7.804, 21.819], [7.526, 2.516, 23.783], [4.041, 7.765, 23.776], [9.285, 5.282, 22.028], [2.533, 5.42, 19.146], [4.034, 1.146, 22.303], [5.784, 6.767, 19.288], [9.329, 5.979, 18.337], [7.362, 1.169, 20.088], [9.099, 0.835, 14.923], [0.542, 7.763, 23.775], [4.021, 6.435, 20.201], [2.285, 5.276, 22.018], [9.285, 9.061, 23.408], [2.427, 7.42, 18.308], [4.433, 3.248, 15.852], [0.535, 10.204, 23.834], [5.486, 2.903, 19.764], [1.879, 8.562, 19.888], [8.099, 9.26, 19.146], [2.282, 0.028, 22.014], [0.533, 1.144, 22.308], [2.283, 3.808, 23.411], [5.858, 6.816, 17.147], [5.786, 7.807, 21.819], [5.46, 0.453, 12.785], [2.061, 3.79, 16.325], [1.314, 1.766, 15.392], [5.231, 8.689, 18.995], [9.743, 7.34, 13.048], [7.89, 0.583, 17.48], [9.111, 4.275, 17.673], [5.588, 1.877, 18.084], [5.67, 8.514, 13.104], [0.58, 1.285, 20.184], [7.675, 0.288, 15.703], [4.111, 8.076, 15.454], [5.279, 10.135, 16.962], [2.296, 9.928, 16.305], [2.661, 1.676, 17.528], [2.692, 2.336, 13.142], [2.231, 9.066, 14.111], [3.857, 0.708, 14.328], [0.042, 9.233, 19.625], [10.038, 3.06, 14.025]]}, "structure_after_r2SCAN": {"cell_angstrom": [10.5, 10.5, 29.0], "elements": "O O O O O O Si O O O O Si O Si O O O O O O Si Si O O O Si O O Si Si O O Si O O O Si Si O O O Si O Si O Si O O O O O Si Si Si O O Si Si O Si O Si O Si O O O Si O O O Si O O O Hf O O O Hf Hf Hf O O O Hf Hf O O O O O O O O O O O Hf O O Hf O Hf O Hf O O Hf Hf O O Hf O O Hf Hf Hf O O O O O Hf Hf Hf O O O O O O Hf O O O Hf Hf O O Hf Hf O O Ca Ca O O Ca O W O O O W O O O O Ca Ca O O Ca", "tags": "10001101011011010100010001101011110100110100101110011000110110110010001012112222121121221212222111111221211221212112211222212111121221121112221211111111111111111111", "positions_angstrom": [[1.974, 4.384, 13.986], [0.661, 9.747, 8.135], [6.392, 0.08, 5.87], [7.056, 6.276, 7.76], [8.879, 1.208, 12.08], [6.622, 4.35, 9.625], [3.548, 4.322, 8.382], [10.662, 9.668, 12.956], [1.014, 5.761, 5.512], [4.626, 9.087, 10.549], [7.858, 6.798, 13.816], [2.032, 4.522, 5.811], [4.642, 6.632, 11.635], [7.405, 8.969, 9.619], [0.21, 8.219, 6.017], [8.622, 2.064, 9.432], [8.786, 9.761, 6.86], [3.688, 5.469, 9.469], [6.623, 9.384, 8.285], [3.448, 2.837, 9.03], [7.683, 5.137, 8.691], [5.421, 8.025, 11.485], [4.848, 4.446, 7.413], [6.923, 8.059, 5.935], [3.56, 4.6, 5.16], [9.736, 6.989, 9.205], [4.65, 3.976, 11.415], [0.083, 6.417, 7.924], [0.701, 9.321, 9.76], [8.781, 2.547, 7.885], [8.745, 8.282, 9.012], [2.346, 5.292, 11.638], [3.412, 10.164, 10.446], [0.291, 7.746, 10.17], [0.452, 0.403, 5.757], [0.853, 1.713, 12.258], [10.4, 6.648, 6.314], [6.131, 1.59, 6.438], [1.619, 7.115, 13.513], [10.408, 5.34, 12.715], [1.228, 3.154, 5.362], [1.587, 1.03, 16.321], [7.602, 1.926, 6.997], [0.953, 1.858, 6.323], [2.066, 9.3, 10.647], [5.069, 4.354, 5.806], [8.786, 5.8, 9.718], [6.807, 7.848, 10.633], [6.699, 2.289, 11.277], [2.431, 1.623, 6.933], [10.278, 2.245, 7.378], [10.403, 0.469, 12.043], [7.987, 1.373, 10.744], [3.51, 1.493, 8.125], [5.62, 2.829, 5.486], [5.017, 1.381, 7.591], [7.352, 5.242, 13.718], [6.275, 3.886, 11.147], [8.871, 6.285, 5.827], [3.813, 5.369, 11.076], [10.286, 10.434, 10.463], [7.275, 6.494, 6.169], [6.908, 4.932, 12.153], [1.466, 5.575, 13.027], [2.263, 4.556, 7.423], [8.531, 4.134, 7.753], [7.416, 10.364, 10.48], [10.399, 9.663, 6.69], [6.222, 5.468, 5.414], [3.064, 0.186, 8.934], [3.716, 0.763, 11.54], [7.186, 9.444, 6.75], [7.545, 9.184, 15.142], [4.257, 10.205, 23.512], [5.938, 5.64, 14.655], [9.621, 0.902, 18.946], [9.494, 2.559, 21.51], [7.754, 7.765, 23.466], [7.759, 10.208, 23.514], [6.005, 3.806, 23.094], [6.24, 10.533, 18.787], [7.756, 1.148, 21.989], [7.765, 6.455, 19.956], [9.213, 3.031, 18.564], [4.255, 2.512, 23.461], [6.126, 7.689, 14.901], [4.26, 6.393, 21.988], [9.507, 0.029, 21.7], [0.85, 6.765, 19.874], [4.254, 4.956, 23.52], [0.318, 1.016, 17.328], [2.5, 2.552, 21.509], [0.76, 4.952, 23.524], [9.502, 7.806, 21.509], [6.009, 0.03, 21.697], [1.597, 3.873, 18.509], [6.592, 1.42, 14.903], [7.63, 4.44, 16.702], [2.553, 2.064, 19.2], [2.72, 10.308, 18.766], [6.034, 4.986, 18.657], [6.009, 9.058, 23.086], [6.002, 2.556, 21.506], [4.723, 1.651, 15.99], [7.755, 4.957, 23.524], [9.275, 7.668, 19.367], [10.326, 4.064, 16.108], [0.75, 2.51, 23.465], [9.504, 3.807, 23.099], [5.536, 4.994, 16.66], [6.008, 5.277, 21.704], [4.572, 1.263, 19.819], [7.756, 6.396, 21.994], [8.136, 3.984, 14.186], [3.633, 5.463, 17.278], [2.51, 9.055, 23.087], [0.76, 6.39, 21.992], [3.708, 9.044, 17.142], [3.833, 3.755, 19.549], [2.516, 7.802, 21.502], [7.749, 2.514, 23.467], [4.264, 7.763, 23.46], [9.508, 5.28, 21.712], [2.647, 5.509, 18.976], [4.256, 1.144, 21.987], [6.013, 7.118, 19.138], [9.528, 6.172, 17.925], [7.69, 1.091, 19.868], [9.347, 0.903, 14.872], [0.765, 7.761, 23.459], [4.249, 6.468, 19.914], [2.508, 5.274, 21.702], [9.507, 9.059, 23.092], [2.514, 7.734, 18.141], [4.553, 3.559, 15.681], [0.758, 10.202, 23.518], [5.68, 3.187, 19.512], [1.865, 8.788, 19.666], [7.698, 8.872, 18.929], [2.505, 0.026, 21.698], [0.756, 1.142, 21.991], [2.506, 3.806, 23.094], [6.08, 7.049, 16.959], [6.009, 7.805, 21.502], [5.615, 0.508, 12.752], [2.215, 3.997, 16.127], [1.525, 1.954, 15.023], [5.028, 8.894, 18.877], [9.853, 7.493, 12.922], [8.043, 0.528, 17.414], [9.228, 4.43, 17.432], [5.862, 2.21, 17.836], [5.674, 8.644, 12.956], [0.777, 1.383, 19.926], [7.887, 0.395, 15.597], [4.257, 8.302, 15.349], [5.311, 10.391, 16.914], [2.233, 10.026, 16.049], [2.881, 1.821, 17.13], [2.794, 2.386, 13.034], [2.328, 9.173, 13.876], [4.098, 0.941, 14.273], [-0.012, 9.378, 19.23], [10.178, 3.198, 13.847]]}, "run_times": ["melt and quench of 2 cells with the learned potential PET-MAD, 64 runs (164 atoms): 2,000 to 4,723 s each on 4 vCPUs (AMD EPYC, Intel Xeon).", "r²SCAN relaxation, 128 runs (164 atoms): 108 to 701 s each on 16 vCPUs (AMD EPYC, Intel Xeon).", "HSE06 single point, 4 runs (164 atoms): 412 to 460 s each on 16 vCPUs (AMD EPYC)."]}